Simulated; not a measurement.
{"series": "Crystals in P-62m with 3 Ru, 3 Sc and 1+2 X in the primitive cell: Hall coefficients", "what_changes": "the element X, and at times its site or the structure's type", "about": "These values are gathered from the members' own records, and the series may have further members that aren't given here. A pair of members is compared in the methods that have both. The methods disagree on it if two put it in opposite orders, each by more than any stated margin, and it's otherwise too close to tell if one is within that margin. Signs are counted likewise. A percentage is null where the mean size is within the margin. Agreement between methods doesn't show that they're right.", "quantities": [{"quantity": "the mean weak-field Hall coefficient at 295 K, for equal mean free paths, in 1e-10 m³/C", "methods_and_checks": ["Plane-wave PAW DFT, on perfect crystals at zero pressure, some of which may really be disordered, or stable only at another pressure or temperature. The main method is r²SCAN. Every method takes the main one's 0 K lattice. The transport is semiclassical, and the scattering isn't calculated: all states are assumed to have equal paths. The mean is a third of the Hall tensor's trace, and is negative for electrons. Our Hall coefficients missed their lab check, which was fixed beforehand for equal paths. In 15 nonmagnetic compounds at room temperature, two of them silicides and none an aluminide, the main method's differed from the measured ones by a median 59%, with one sign wrong, and 5 of 14 elements' signs were wrong too. For equal times the compounds' differed by 57%, with no sign wrong. With the phonons' own scattering they differed by 39%, with no sign wrong, in the 14 that gave a value. Most of the measurements are of films or were read off figures, and three doubtful ones were left out. Other studies of three of our worst misses, which we looked for only afterwards, differ from those used by up to tenfold and lie nearer to ours, so these figures may overstate our errors up to twofold."], "members": [{"member": "ScRuSi (P-62m)", "note": "In HSE06 the program warned of a possible lower state, with a gap or unpaired spins, though true metals can get that warning too. None was searched for. The mean Hall coefficient's sign depends on the scattering: r²SCAN's for equal paths is the opposite of that for equal times, and so may be wrong. In r²SCAN its ρλ differs 15-fold between directions, so a polycrystal's Hall coefficient can lie far from this mean. In HSE06 it conducts so poorly in some direction that the Hall components with the current or the Hall voltage along it, and so their mean, may be numerically unsure. In r²SCAN the Hall tensor's terms change sharply with energy, which our row of energies may not resolve, so at 295 K it may be 10% off or more.", "r²SCAN": -8.02, "PBEsol": -12.3, "LAK": 1.75, "HSE06": 8.89, "r²SCAN with spin–orbit coupling": -8.56}, {"member": "ScRuP (P-62m)", "note": "In HSE06 the program warned of a possible lower state, with a gap or unpaired spins, though true metals can get that warning too. None was searched for. In r²SCAN its ρλ differs 15-fold between directions, so a polycrystal's Hall coefficient can lie far from this mean.", "r²SCAN": 15.5, "PBEsol": 15.1, "LAK": 17.1, "HSE06": 12.4, "r²SCAN with spin–orbit coupling": 15.8}, {"member": "ScRuGe (P-62m)", "note": "In HSE06 the program warned of a possible lower state, with a gap or unpaired spins, though true metals can get that warning too. None was searched for. The mean Hall coefficient's sign depends on the scattering: r²SCAN's for equal paths is the opposite of that for equal times, and so may be wrong. In r²SCAN its bands' parts of the mean Hall coefficient for equal paths nearly cancel, so unequal scattering could change even its sign. In r²SCAN its ρλ differs 54-fold between directions, so a polycrystal's Hall coefficient can lie far from this mean. In r²SCAN, PBEsol, LAK, HSE06 and r²SCAN with spin–orbit coupling it conducts so poorly in some direction that the Hall components with the current or the Hall voltage along it, and so their mean, may be numerically unsure.", "r²SCAN": -3.02, "PBEsol": 11.7, "LAK": -17.9, "HSE06": -33.9, "r²SCAN with spin–orbit coupling": -5.54}], "agreement": {"margin": 0.05, "all methods": {"on_each_member's_sign": {"agree": 1, "disagree": 2}, "on_each_pair's_order": {"agree": 2, "disagree": 1}}, "PBEsol against r²SCAN": {"on_each_member's_sign": {"agree": 2, "disagree": 1}, "on_each_pair's_order": {"agree": 3, "disagree": 0}, "mean_difference": 3.35, "mean_absolute_difference_as_percent_of_the_mean_size": 73.1, "mean_absolute_difference_in_changes_between_members_as_percent_of_their_mean_size": 80.8}, "LAK against r²SCAN": {"on_each_member's_sign": {"agree": 2, "disagree": 1}, "on_each_pair's_order": {"agree": 2, "disagree": 1}, "mean_difference": -1.17, "mean_absolute_difference_as_percent_of_the_mean_size": 98.9, "mean_absolute_difference_in_changes_between_members_as_percent_of_their_mean_size": 104.8}, "HSE06 against r²SCAN": {"on_each_member's_sign": {"agree": 2, "disagree": 1}, "on_each_pair's_order": {"agree": 2, "disagree": 1}, "mean_difference": -5.69, "mean_absolute_difference_as_percent_of_the_mean_size": 191.7, "mean_absolute_difference_in_changes_between_members_as_percent_of_their_mean_size": 203.2}, "r²SCAN with spin–orbit coupling against r²SCAN": {"on_each_member's_sign": {"agree": 3, "disagree": 0}, "on_each_pair's_order": {"agree": 3, "disagree": 0}, "mean_difference": -0.92, "mean_absolute_difference_as_percent_of_the_mean_size": 12.7, "mean_absolute_difference_in_changes_between_members_as_percent_of_their_mean_size": 12.0}}}, {"quantity": "the mean weak-field Hall coefficient at 295 K, for equal relaxation times, in 1e-10 m³/C", "methods_and_checks": ["Plane-wave PAW DFT, on perfect crystals at zero pressure, some of which may really be disordered, or stable only at another pressure or temperature. The main method is r²SCAN. Every method takes the main one's 0 K lattice. The transport is semiclassical, and the scattering isn't calculated: all states are assumed to have equal times. The mean is a third of the Hall tensor's trace, and is negative for electrons. Our Hall coefficients missed their lab check, which was fixed beforehand for equal paths. In 15 nonmagnetic compounds at room temperature, two of them silicides and none an aluminide, the main method's differed from the measured ones by a median 59%, with one sign wrong, and 5 of 14 elements' signs were wrong too. For equal times the compounds' differed by 57%, with no sign wrong. With the phonons' own scattering they differed by 39%, with no sign wrong, in the 14 that gave a value. Most of the measurements are of films or were read off figures, and three doubtful ones were left out. Other studies of three of our worst misses, which we looked for only afterwards, differ from those used by up to tenfold and lie nearer to ours, so these figures may overstate our errors up to twofold."], "members": [{"member": "ScRuSi (P-62m)", "note": "In HSE06 the program warned of a possible lower state, with a gap or unpaired spins, though true metals can get that warning too. None was searched for. The mean Hall coefficient's sign depends on the scattering: r²SCAN's for equal paths is the opposite of that for equal times, and so may be wrong. In r²SCAN its ρλ differs 15-fold between directions, so a polycrystal's Hall coefficient can lie far from this mean. In HSE06 it conducts so poorly in some direction that the Hall components with the current or the Hall voltage along it, and so their mean, may be numerically unsure. In r²SCAN the Hall tensor's terms change sharply with energy, which our row of energies may not resolve, so at 295 K it may be 10% off or more.", "r²SCAN": 11.1, "PBEsol": 6.54, "LAK": 13.7, "HSE06": 15.9, "r²SCAN with spin–orbit coupling": 11.8}, {"member": "ScRuP (P-62m)", "note": "In HSE06 the program warned of a possible lower state, with a gap or unpaired spins, though true metals can get that warning too. None was searched for. In r²SCAN its ρλ differs 15-fold between directions, so a polycrystal's Hall coefficient can lie far from this mean.", "r²SCAN": 13.5, "PBEsol": 13.4, "LAK": 14.0, "HSE06": 12.5, "r²SCAN with spin–orbit coupling": 13.7}, {"member": "ScRuGe (P-62m)", "note": "In HSE06 the program warned of a possible lower state, with a gap or unpaired spins, though true metals can get that warning too. None was searched for. The mean Hall coefficient's sign depends on the scattering: r²SCAN's for equal paths is the opposite of that for equal times, and so may be wrong. In r²SCAN its bands' parts of the mean Hall coefficient for equal paths nearly cancel, so unequal scattering could change even its sign. In r²SCAN its ρλ differs 54-fold between directions, so a polycrystal's Hall coefficient can lie far from this mean. In r²SCAN, PBEsol, LAK, HSE06 and r²SCAN with spin–orbit coupling it conducts so poorly in some direction that the Hall components with the current or the Hall voltage along it, and so their mean, may be numerically unsure.", "r²SCAN": 14.1, "PBEsol": 19.8, "LAK": 20.2, "HSE06": 24.9, "r²SCAN with spin–orbit coupling": 15.7}], "agreement": {"margin": 0.05, "all methods": {"on_each_member's_sign": {"agree": 3, "disagree": 0}, "on_each_pair's_order": {"agree": 2, "disagree": 1}}, "PBEsol against r²SCAN": {"on_each_member's_sign": {"agree": 3, "disagree": 0}, "on_each_pair's_order": {"agree": 3, "disagree": 0}, "mean_difference": 0.347, "mean_absolute_difference_as_percent_of_the_mean_size": 26.8, "mean_absolute_difference_in_changes_between_members_as_percent_of_their_mean_size": 342.0}, "LAK against r²SCAN": {"on_each_member's_sign": {"agree": 3, "disagree": 0}, "on_each_pair's_order": {"agree": 3, "disagree": 0}, "mean_difference": 3.07, "mean_absolute_difference_as_percent_of_the_mean_size": 23.8, "mean_absolute_difference_in_changes_between_members_as_percent_of_their_mean_size": 186.7}, "HSE06 against r²SCAN": {"on_each_member's_sign": {"agree": 3, "disagree": 0}, "on_each_pair's_order": {"agree": 2, "disagree": 1}, "mean_difference": 4.87, "mean_absolute_difference_as_percent_of_the_mean_size": 42.9, "mean_absolute_difference_in_changes_between_members_as_percent_of_their_mean_size": 393.3}, "r²SCAN with spin–orbit coupling against r²SCAN": {"on_each_member's_sign": {"agree": 3, "disagree": 0}, "on_each_pair's_order": {"agree": 3, "disagree": 0}, "mean_difference": 0.833, "mean_absolute_difference_as_percent_of_the_mean_size": 6.5, "mean_absolute_difference_in_changes_between_members_as_percent_of_their_mean_size": 46.7}}}, {"quantity": "the transverse magnetoresistance at 295 K, in 10 T and for a path of 10 nm, in %", "methods_and_checks": ["Plane-wave PAW DFT, on perfect crystals at zero pressure, some of which may really be disordered, or stable only at another pressure or temperature. The main method is r²SCAN. Every method takes the main one's 0 K lattice. The transport is semiclassical, and the scattering isn't calculated: all states are assumed to have equal paths. It's a mean over three axes at right angles, and has no lab check."], "members": [{"member": "ScRuSi (P-62m)", "note": "In HSE06 the program warned of a possible lower state, with a gap or unpaired spins, though true metals can get that warning too. None was searched for.", "r²SCAN": 1.6, "PBEsol": 1.5, "LAK": 1.4, "HSE06": 1.3, "r²SCAN with spin–orbit coupling": 1.3}, {"member": "ScRuP (P-62m)", "note": "In HSE06 the program warned of a possible lower state, with a gap or unpaired spins, though true metals can get that warning too. None was searched for.", "r²SCAN": 0.45, "PBEsol": 0.48, "LAK": 0.47, "HSE06": 0.51, "r²SCAN with spin–orbit coupling": 0.45}, {"member": "ScRuGe (P-62m)", "note": "In HSE06 the program warned of a possible lower state, with a gap or unpaired spins, though true metals can get that warning too. None was searched for.", "r²SCAN": 0.82, "PBEsol": 0.84, "LAK": 0.91, "HSE06": 1.1, "r²SCAN with spin–orbit coupling": 0.89}], "agreement": {"margin": 0.01, "all methods": {"on_each_member's_sign": {"agree": 3, "disagree": 0}, "on_each_pair's_order": {"agree": 3, "disagree": 0}}, "PBEsol against r²SCAN": {"on_each_member's_sign": {"agree": 3, "disagree": 0}, "on_each_pair's_order": {"agree": 3, "disagree": 0}, "mean_difference": -0.0167, "mean_absolute_difference_as_percent_of_the_mean_size": 5.2, "mean_absolute_difference_in_changes_between_members_as_percent_of_their_mean_size": 11.3}, "LAK against r²SCAN": {"on_each_member's_sign": {"agree": 3, "disagree": 0}, "on_each_pair's_order": {"agree": 3, "disagree": 0}, "mean_difference": -0.03, "mean_absolute_difference_as_percent_of_the_mean_size": 10.8, "mean_absolute_difference_in_changes_between_members_as_percent_of_their_mean_size": 25.2}, "HSE06 against r²SCAN": {"on_each_member's_sign": {"agree": 3, "disagree": 0}, "on_each_pair's_order": {"agree": 3, "disagree": 0}, "mean_difference": 0.0133, "mean_absolute_difference_as_percent_of_the_mean_size": 22.3, "mean_absolute_difference_in_changes_between_members_as_percent_of_their_mean_size": 50.4}, "r²SCAN with spin–orbit coupling against r²SCAN": {"on_each_member's_sign": {"agree": 3, "disagree": 0}, "on_each_pair's_order": {"agree": 3, "disagree": 0}, "mean_difference": -0.0767, "mean_absolute_difference_as_percent_of_the_mean_size": 12.9, "mean_absolute_difference_in_changes_between_members_as_percent_of_their_mean_size": 32.2}}}]}